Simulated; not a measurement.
{"formula": "BaSO4", "space_group": "Pnma", "property": "a first look at the mean thermal expansion and, from orthorhombic up, each axis's", "method": {"name": "quasi-harmonic phonons in a learned potential, starting from the crystal as relaxed in r²SCAN", "program": "the learned potential PET-OMat", "settings": {"potential": "PET-OMat"}, "run_in": "PET-OMat", "by_quantity": ["bulk modulus: PET-OMat, Reuss's bound at 300 K, on a structure that the potential relaxed and DFT didn't", "Grüneisen parameter: PET-OMat, quasi-harmonic to first order, on a structure that the potential relaxed and DFT didn't, at 300 K", "heat capacity: PET-OMat, quasi-harmonic to first order, at constant pressure, on a structure that the potential relaxed and DFT didn't, at 300 K", "linear thermal expansion: PET-OMat, quasi-harmonic to first order, on a structure that the potential relaxed and DFT didn't, at 300 K; a mean over directions"], "in_general": "The potential, not DFT, relaxes the crystal, whose phonons are calculated with it pulled and pushed. Grüneisen's relation gives the expansion, at the volume of 0 K. A potential's phonons can change erratically with strain. Which axis expands most is often wrong. The potential gives the forces and stresses. Our own scripts relax the crystal and take its compliance and force constants by finite differences, phonopy interpolates those, and the scripts sum over the modes.", "caveats": ["The phonons are on a dense mesh, with the crystal pulled and pushed a little. The axes are those of its cell in Pnma, with a = 9.00, b = 5.58 and c = 7.27 Å. The values along them are very unsure: the length of our pulls alone can part two equivalent directions by 10 × 10⁻⁶/K, as it did when hcp Zr was treated as orthorhombic. It leaves out electrons, spins, defects, melting and other changes of phase, and any anharmonicity beyond the modes' shift with strain.", "This first-order formula was chosen here over the full quasi-harmonic one because it matched measured expansions better, and this crystal may have been among those compared."]}, "values": {"mean_linear_thermal_expansion_at_300_K_by_a_learned_potential_in_10⁻⁶/K": 25.8, "mean_linear_thermal_expansion_from_300_to_1000_K_by_a_learned_potential_in_10⁻⁶/K": null, "mean_Grüneisen_parameter_at_300_K_by_a_learned_potential": 1.97, "thermal_pressure_coefficient_at_300_K_by_a_learned_potential_in_MPa/K": 3.7, "Reuss_bulk_modulus_at_300_K_by_a_learned_potential_in_GPa": "43.9 (and 49.8 at 0 K without vibrations)", "heat_capacity_at_constant_pressure_at_300_K_by_a_learned_potential_in_J/(K·mol_of_atoms)": 18.2, "thermal_expansion_along_a_at_300_K_by_a_learned_potential_in_10⁻⁶/K": 37.8, "thermal_expansion_along_b_at_300_K_by_a_learned_potential_in_10⁻⁶/K": 21.9, "thermal_expansion_along_c_at_300_K_by_a_learned_potential_in_10⁻⁶/K": 17.7}, "structure": {"cell": {"a": 8.906, "b": 5.453, "c": 7.176}, "sites": [["Ba", "4c", 0.1846, 0.25, 0.1577], ["S", "4c", 0.0635, 0.25, 0.6906], ["O", "4c", 0.1852, 0.25, 0.5503], ["O", "4c", 0.4136, 0.25, 0.8942], ["O", "8d", 0.0807, 0.029, 0.8115]], "relaxed_in": "r²SCAN", "starting_structure": "a measured one from the Crystallography Open Database"}, "notes_on_the_results": {"notes": ["Thermal expansion, quasi-harmonic to first order, in the learned potential PET-OMat, which learned PBE. The potential itself relaxed the crystal, to 15.20 Å³ per atom, and every value here is for that structure, which DFT didn't relax. The phonons are on a dense mesh, with the crystal pulled and pushed a little. The axes are those of its cell in Pnma, with a = 9.00, b = 5.58 and c = 7.27 Å. The values along them are very unsure: the length of our pulls alone can part two equivalent directions by 10 × 10⁻⁶/K, as it did when hcp Zr was treated as orthorhombic. It leaves out electrons, spins, defects, melting and other changes of phase, and any anharmonicity beyond the modes' shift with strain.", "At 300 K the mean linear coefficient is 25.8 × 10⁻⁶/K: 37.8 along a, 21.9 along b and 17.7 along c. The mean coefficient is 20.8 at 100 K, 24.6 at 200 K, 26.4 at 400 K and 26.8 at 500 K. By 700 K its length along an axis has changed by over 1.7%, beyond which this first-order theory isn't trusted. At face value, and if the crystal stays solid, it gives an average of 27.0 from 300 to 1000 K, which isn't counted as a result. The modes and the stiffness are kept as at 0 K, so a real crystal's coefficient usually rises further when hot.", "At 300 K the coefficient is the mean Grüneisen parameter, 1.97, times the heat capacity, 1.88 J/(K cm³), over three times the bulk modulus, 47.8 GPa by Reuss's bound, all at the volume that zero-point motion gives at 0 K. The first two multiply to the thermal pressure coefficient, by which the pressure rises at fixed volume: 3.70 MPa/K.", "The lowest third of the modes, at 87 cm⁻¹ on average and with 46% of their kinetic energy on Ba, have a Grüneisen parameter of 2.81, and add 17.3 × 10⁻⁶/K to the mean coefficient. For the middle third (317 cm⁻¹, 86% on O) those are 1.60 and 8.1, and for the highest (877 cm⁻¹, 71% on O) 0.22 and 0.4.", "If the cell were held, the thermal pressure would grow by 4.39 along a, 3.51 along b and 3.36 along c, in MPa/K. The compliances that turn that into strain, at the volume of 0 K, are S₁₁ = 20.1, S₂₂ = 23.0, S₃₃ = 13.7, S₁₂ = −10.8, S₁₃ = −3.70 and S₂₃ = −3.47 per TPa.", "Zero-point motion changes the static crystal's volume by +0.92%, and warming to 300 K by a further +1.82%. That takes the bulk modulus from the static crystal's 49.8 GPa to 43.9. The heat capacity at 300 K is 17.4 J/(K·mol of atoms) at constant volume, and 18.2 at constant pressure."]}, "run_times": {"this_calculation": ["The learned potential PET-OMat, relaxation (24 atoms): 12 s on 4 vCPUs (Intel Xeon).", "The learned potential PET-OMat, relaxation, and quasi-harmonic phonons in supercells (24-atom unit cell): 5.8 min on 4 vCPUs (Intel Xeon).", "Together these used 24 vCPU-minutes."]}}